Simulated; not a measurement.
{"material": "amorphous SiO₂/largely crystalline HfO₂ with an oxide layer of Y", "family": "dipole layers between amorphous silica and largely crystalline hafnia", "design": {"dopant": "Y", "codopant": null, "share": 50}, "added_cations_1e14_per_cm2": {"Y": 7.26}, "method": "Learned potentials made this structure. NEP89 quenched the two films, and PET-MAD relaxed them, and then, with every mass set to 25 u, melted the middle of the stack at 5000 K, held it at 3200 K for 4.5 ps, cooled it to 1400 K in 9 ps and then to 100 K, and relaxed it. r²SCAN at 500 eV (PAW, Γ point, dipole correction) then relaxed it for up to 12 steps, towards 0.12 eV/Å. Atoms tagged 0 stayed where the potentials put them, and those tagged 2 moved as one body. The undoped stacks' and crystalline oxides' values were calculated beforehand in the DFT code, with the same PAW files. A threshold shift is the vacuum step of a blank, which is the same stack with a layer of HfO₂, less this stack's.", "check_against_measurements": "This method missed its check: for six elements, differences between mean shifts were 0.32 V off, where 0.25 was allowed and predicting no change gives 0.44. That supports a large change's direction, and not its size. The other quantities are unchecked. Measured with Y alone, in other stacks: −0.14 V for 0.1 nm of its oxide, and −0.22 V for 0.7 nm (Zheng et al., IEEE Transactions on Electron Devices, 2022).", "limits": "There is no silicon channel, gate metal or fixed charge, and the layer was put at the interface by hand. The potentials have no explicit long-range electrostatics. PET-MAD's energies favour large dipoles more than r²SCAN's do, so it probably exaggerates differences between layers. The slab's free faces can set its gap. The melt's height is fixed by an assumed volume for each oxide, which the added thickness mostly repeats.", "note": "This is one small glass. Its step scatters from glass to glass by 0.6 to 1.2 V, depending on the layer, so only the mean of many is a prediction. A state's shares are as the DFT code divides it among the atoms, and another division would give other shares.", "zero_of_the_shifts": "The blank only adds HfO₂ to HfO₂, which should shift nothing, yet its vacuum step lies 0.26 ± 0.05 V from that of the stack with no layer, for an unknown cause. So the zero of these shifts is unsure by about that much, and those from the blank were mostly more negative than the measured ones.", "threshold_shift_of_all_cells_V": {"mean": -0.468, "standard_error": 0.07, "cells": 128, "mean_from_the_stack_with_no_layer": -0.203}, "r2SCAN": {"vacuum_step_hafnia_less_silica_eV": -0.969, "slab_gap_eV": 4.133, "highest_filled_state_shares": {"O": 0.95, "Si": 0.01, "Hf": 0.03, "Y": 0.01}, "lowest_empty_state_shares": {"O": 0.39, "Si": 0.0, "Hf": 0.61, "Y": 0.0}, "threshold_shift_V": -0.726, "largest_force_left_eV_per_angstrom": 0.48, "dopants": {"Y": {"effective_coordination_number": 5.34, "oxygen_bond_angstrom": 2.254, "share_of_its_oxygens_on_Si": 0.56, "share_of_its_oxygens_on_Hf": 0.47}}, "Si_O_Si_bridges": 40, "oxygens_on_one_Si": 15, "O_O_bonds": 0}, "structure_from_the_learned_potentials": {"cell_angstrom": [10.5, 10.5, 29.0], "elements": "O O O O O Si Si O O O O O O O Si O O Si O O O Si Si Si Si O O Si O O O Si O Si O O O O O O O Si O O O Si O Si O O Si Si O O Si O Si O O Si Si O O O Si O Si O O Si O Si O O O O Hf Hf O Hf Hf O O O O O O O O Hf O O Hf Hf O Hf O Hf Hf O O O Hf O Hf Hf O Hf O Hf O O O O Hf O Hf Hf O Hf O Hf O Hf O O O O O O O O O O O O O O O Hf Hf Hf O O O O O O O Y Y Y Y Y O O O O Y O O Y O Y", "tags": "00010000110000011110000101110100111110010010011010111110110100111001111021121221221111122221212221111121122211212212122211121112221211222121211211111111111111111111", "positions_angstrom": [[8.595, 2.858, 5.159], [7.49, 2.323, 7.469], [4.572, 2.184, 7.754], [5.477, 9.229, 12.136], [8.938, 7.068, 8.41], [7.246, 3.088, 6.06], [4.482, 1.883, 6.164], [7.182, 4.684, 6.343], [7.67, 3.184, 11.629], [5.536, 10.444, 8.73], [0.291, 10.341, 7.824], [3.583, 8.041, 5.707], [9.866, 8.601, 6.117], [5.073, 6.066, 6.271], [10.054, 2.414, 5.761], [9.958, 4.55, 11.664], [1.942, 4.154, 12.08], [4.882, 1.409, 9.147], [1.404, 1.779, 13.573], [5.875, 2.416, 5.48], [7.478, 7.368, 6.309], [3.532, 6.531, 6.311], [8.811, 2.454, 8.391], [5.464, 8.073, 11.089], [6.568, 6.095, 6.846], [8.796, 3.74, 9.341], [3.536, 0.654, 9.775], [4.696, 1.979, 14.07], [2.935, 6.519, 7.832], [3.471, 4.895, 9.836], [10.207, 0.818, 5.423], [3.209, 9.513, 6.295], [4.927, 2.734, 15.455], [6.411, 6.121, 14.861], [5.587, 6.19, 16.339], [0.152, 6.678, 14.653], [9.063, 1.172, 9.294], [2.65, 5.409, 5.497], [6.499, 6.269, 8.467], [5.674, 2.202, 10.35], [4.184, 0.282, 5.919], [2.167, 3.931, 6.038], [1.037, 5.522, 9.77], [8.343, 9.506, 7.936], [10.048, 2.59, 7.371], [7.678, 6.8, 9.451], [5.588, 9.54, 16.283], [9.527, 10.202, 8.833], [7.976, 5.764, 10.632], [0.786, 3.398, 5.335], [2.104, 3.194, 13.469], [1.22, 7.424, 13.639], [9.486, 9.418, 10.261], [4.34, 8.39, 9.958], [0.91, 5.239, 11.38], [2.064, 4.099, 7.673], [4.085, 9.725, 9.126], [0.49, 8.874, 13.412], [1.741, 9.798, 5.699], [8.596, 4.276, 10.843], [8.673, 8.107, 7.141], [3.147, 9.31, 7.897], [1.241, 6.588, 12.21], [6.041, 1.717, 13.056], [8.137, 9.426, 11.196], [3.262, 2.797, 5.634], [2.335, 5.307, 8.744], [7.132, 8.232, 10.288], [7.481, 0.432, 11.247], [6.736, 1.834, 11.575], [8.297, 8.846, 12.631], [0.245, 10.005, 6.233], [3.954, 2.715, 23.774], [8.029, 10.451, 14.894], [7.889, 5.457, 15.078], [1.513, 2.714, 23.835], [8.917, 0.883, 19.711], [2.662, 4.464, 23.409], [9.162, 7.963, 21.82], [0.992, 9.661, 17.811], [0.074, 6.213, 22.31], [9.203, 9.719, 23.771], [5.138, 6.15, 20.087], [5.138, 1.051, 18.271], [5.049, 4.322, 18.105], [2.187, 0.618, 18.664], [2.449, 4.271, 17.994], [9.202, 2.718, 23.773], [6.761, 2.716, 23.828], [2.661, 0.963, 23.408], [6.442, 0.966, 22.01], [10.316, 4.783, 17.935], [7.908, 4.465, 23.402], [6.4, 2.727, 18.466], [1.513, 9.712, 23.833], [0.076, 2.715, 22.304], [9.165, 0.972, 21.817], [3.704, 4.372, 19.666], [3.786, 1.062, 19.738], [7.695, 9.787, 19.681], [2.418, 9.622, 16.416], [10.286, 2.791, 20.121], [2.661, 7.962, 23.41], [4.774, 9.683, 20.09], [1.272, 6.298, 18.372], [5.324, 6.216, 22.3], [6.438, 4.466, 22.011], [7.909, 7.965, 23.402], [10.305, 7.865, 17.995], [9.042, 0.961, 16.256], [3.914, 0.966, 21.823], [2.695, 7.855, 14.166], [6.762, 6.216, 23.826], [3.955, 9.718, 23.78], [8.97, 7.994, 19.575], [3.913, 7.97, 21.823], [3.755, 7.796, 19.804], [7.911, 0.966, 23.4], [1.19, 0.965, 22.019], [0.077, 9.713, 22.304], [2.539, 6.489, 16.816], [9.008, 4.547, 19.619], [5.152, 2.752, 20.164], [5.324, 2.715, 22.301], [7.572, 4.461, 18.058], [7.813, 2.669, 19.865], [7.604, 1.103, 17.724], [1.188, 4.466, 22.023], [1.515, 6.213, 23.841], [3.957, 6.216, 23.777], [10.249, 9.7, 20.126], [6.762, 9.716, 23.828], [7.481, 7.939, 18.011], [2.589, 6.067, 19.904], [9.159, 4.471, 21.818], [3.911, 4.47, 21.82], [9.203, 6.215, 23.782], [9.759, 2.684, 15.834], [1.19, 7.96, 22.022], [6.15, 9.654, 18.153], [5.323, 9.716, 22.305], [6.385, 6.197, 18.351], [10.16, 0.854, 18.072], [6.44, 7.967, 22.011], [5.432, 6.548, 11.425], [1.969, 4.129, 14.78], [6.725, 7.685, 14.495], [7.843, 6.237, 19.848], [5.225, 5.36, 14.01], [4.293, 4.861, 11.816], [9.095, 8.462, 14.594], [6.124, 9.782, 14.117], [3.827, 4.602, 16.085], [3.868, 8.043, 16.114], [4.925, 7.913, 18.206], [3.75, 2.953, 13.117], [10.35, 6.225, 20.133], [2.128, 8.316, 18.87], [1.856, 10.304, 14.409], [4.086, 0.485, 14.196], [10.419, 9.976, 15.93], [1.116, 2.62, 18.45], [2.625, 2.728, 20.047], [9.842, 4.8, 15.675]]}, "structure_after_r2SCAN": {"cell_angstrom": [10.5, 10.5, 29.0], "elements": "O O O O O Si Si O O O O O O O Si O O Si O O O Si Si Si Si O O Si O O O Si O Si O O O O O O O Si O O O Si O Si O O Si Si O O Si O Si O O Si Si O O O Si O Si O O Si O Si O O O O Hf Hf O Hf Hf O O O O O O O O Hf O O Hf Hf O Hf O Hf Hf O O O Hf O Hf Hf O Hf O Hf O O O O Hf O Hf Hf O Hf O Hf O Hf O O O O O O O O O O O O O O O Hf Hf Hf O O O O O O O Y Y Y Y Y O O O O Y O O Y O Y", "tags": "00010000110000011110000101110100111110010010011010111110110100111001111021121221221111122221212221111121122211212212122211121112221211222121211211111111111111111111", "positions_angstrom": [[8.595, 2.858, 5.159], [7.49, 2.323, 7.469], [4.572, 2.184, 7.754], [5.567, 9.29, 11.896], [8.938, 7.068, 8.41], [7.246, 3.088, 6.06], [4.482, 1.883, 6.164], [7.182, 4.684, 6.343], [7.796, 3.112, 11.607], [5.578, 10.38, 8.573], [0.291, 10.341, 7.824], [3.583, 8.041, 5.707], [9.866, 8.601, 6.117], [5.073, 6.066, 6.271], [10.054, 2.414, 5.761], [9.944, 4.618, 11.673], [1.762, 3.604, 11.769], [4.989, 1.343, 9.081], [1.493, 1.448, 13.416], [5.875, 2.416, 5.48], [7.478, 7.368, 6.309], [3.532, 6.531, 6.311], [8.811, 2.454, 8.391], [5.521, 8.051, 10.973], [6.568, 6.095, 6.846], [8.828, 3.754, 9.322], [3.678, 0.604, 9.792], [4.756, 1.838, 13.848], [2.935, 6.519, 7.832], [3.414, 4.94, 9.882], [10.207, 0.818, 5.423], [3.209, 9.513, 6.295], [5.037, 2.511, 15.261], [6.519, 6.078, 14.437], [5.917, 5.934, 15.978], [0.492, 6.411, 14.495], [9.038, 1.164, 9.293], [2.65, 5.409, 5.497], [6.499, 6.269, 8.467], [5.919, 2.065, 10.197], [4.184, 0.282, 5.919], [2.167, 3.931, 6.038], [0.956, 5.394, 9.666], [8.343, 9.506, 7.936], [10.048, 2.59, 7.371], [7.694, 6.761, 9.433], [5.897, 9.508, 15.962], [9.527, 10.202, 8.833], [7.95, 5.733, 10.622], [0.786, 3.398, 5.335], [2.116, 2.89, 13.232], [1.538, 7.072, 13.43], [9.559, 9.372, 10.228], [4.394, 8.312, 9.838], [0.972, 4.925, 11.224], [2.064, 4.099, 7.673], [4.154, 9.686, 9.076], [0.756, 8.457, 13.067], [1.741, 9.798, 5.699], [8.612, 4.272, 10.83], [8.673, 8.107, 7.141], [3.147, 9.31, 7.897], [1.711, 6.095, 12.098], [6.146, 1.653, 12.93], [8.211, 9.316, 11.156], [3.262, 2.797, 5.634], [2.335, 5.307, 8.744], [7.178, 8.202, 10.208], [7.666, 0.347, 11.342], [6.882, 1.767, 11.49], [8.344, 8.578, 12.526], [0.245, 10.005, 6.233], [4.36, 2.519, 23.294], [8.335, 10.108, 14.679], [8.147, 5.888, 14.511], [1.919, 2.518, 23.355], [9.32, 0.707, 19.226], [3.068, 4.267, 22.929], [9.568, 7.767, 21.341], [1.37, 9.466, 17.38], [0.48, 6.017, 21.831], [9.609, 9.522, 23.291], [5.53, 5.962, 19.637], [5.554, 0.894, 17.848], [5.444, 4.142, 17.692], [2.605, 0.425, 18.182], [2.816, 4.113, 17.59], [9.608, 2.522, 23.293], [7.167, 2.52, 23.348], [3.067, 0.767, 22.928], [6.848, 0.77, 21.53], [10.705, 4.531, 17.482], [8.314, 4.269, 22.922], [6.78, 2.552, 17.99], [1.919, 9.516, 23.354], [0.482, 2.519, 21.825], [9.571, 0.776, 21.337], [4.101, 4.191, 19.238], [4.186, 0.874, 19.275], [8.115, 9.584, 19.27], [2.76, 9.326, 15.978], [10.679, 2.578, 19.659], [3.068, 7.766, 22.931], [5.18, 9.492, 19.608], [1.665, 6.102, 17.91], [5.73, 6.02, 21.821], [6.844, 4.27, 21.531], [8.315, 7.768, 22.923], [10.668, 7.65, 17.5], [9.39, 0.784, 15.813], [4.32, 0.77, 21.343], [3.071, 7.481, 13.756], [7.168, 6.02, 23.346], [4.361, 9.522, 23.3], [9.368, 7.798, 19.102], [4.319, 7.773, 21.344], [4.13, 7.6, 19.331], [8.317, 0.77, 22.92], [1.596, 0.768, 21.539], [0.483, 9.517, 21.824], [2.992, 6.344, 16.425], [9.406, 4.347, 19.139], [5.56, 2.57, 19.704], [5.73, 2.519, 21.822], [8.004, 4.298, 17.49], [8.212, 2.517, 19.364], [8.008, 0.868, 17.332], [1.594, 4.27, 21.543], [1.921, 6.017, 23.361], [4.364, 6.02, 23.297], [10.665, 9.524, 19.593], [7.169, 9.52, 23.349], [7.879, 7.757, 17.541], [2.982, 5.881, 19.454], [9.565, 4.275, 21.338], [4.317, 4.273, 21.341], [9.609, 6.019, 23.302], [9.63, 2.569, 15.163], [1.596, 7.764, 21.542], [6.538, 9.484, 17.785], [5.73, 9.52, 21.825], [6.766, 6.017, 17.913], [10.569, 0.75, 17.569], [6.846, 7.77, 21.532], [5.457, 6.549, 11.379], [1.983, 3.907, 14.483], [6.145, 7.623, 14.118], [8.238, 6.029, 19.371], [5.451, 5.053, 13.718], [4.034, 5.137, 11.942], [9.424, 8.162, 14.366], [6.385, 9.785, 13.827], [4.095, 4.437, 15.754], [4.366, 7.872, 15.637], [5.335, 7.712, 17.761], [3.783, 2.819, 12.934], [10.745, 6.03, 19.652], [2.471, 8.122, 18.465], [2.111, 9.994, 14.017], [4.226, 0.319, 13.916], [10.781, 9.777, 15.499], [1.548, 2.425, 18.025], [3.03, 2.53, 19.602], [9.904, 4.628, 15.354]]}, "run_times": ["melt and quench of 2 cells with the learned potential PET-MAD, 64 runs (164 atoms): 2,638 to 8,267 s each on 4 vCPUs (AMD EPYC, Intel Xeon).", "r²SCAN relaxation, 128 runs (164 atoms): 107 to 719 s each on 16 vCPUs (AMD EPYC, Intel Xeon).", "HSE06 single point, 4 runs (164 atoms): 399 to 619 s each on 16 vCPUs (AMD EPYC, Intel Xeon)."]}